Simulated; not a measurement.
{"formula": "TaVGe", "space_group": "P-62m", "property": "optical response and colour of a metal", "method": {"name": "r²SCAN", "program": "dft", "known_error": "In our tests on 21 metals, its reflectance near 633 nm missed the measured one by 4 percentage points in the median, but by 19 to 28 in copper, TiN and AuAl₂, and in an earlier test by 38 in VN."}, "notes": ["The spectrum is that of independent particles, without local fields or spin–orbit coupling. The free electrons' damping isn't calculated, but taken as 0.1 eV. The transitions between bands are smeared by 0.1 eV, and their lifetimes, which would smooth peaks and dips, are left out.", "A reflectance is a flat surface's at normal incidence, and the colour is that of its mirror reflection in daylight. They and ε are means over polarisations. The film is free-standing and has that mean ε, and the sunlight is AM1.5G. The sphere is far smaller than the wavelength, and a value for a range is a mean over photon energy.", "These are the figures of the magnetic order that is given, and can change much with that order. The plasma energy and colour can be far off if the moments are false.", "The lowest plasmon is taken as the first energy at which ε₁ rises through zero with an ε₂ under 2, or under 5 if that zero is sharp. The strongest peak of energy loss can lie far higher. Over 8 eV ε₁ often grazes zero, so the plasmon can be many eV wide, and another zero could have counted. Its energy hasn't been tested against measurement.", "The remaining notes are on the crystal's structure and ground state.", "r²SCAN can give a metal moments that are too large, or that the real one lacks, and can choose the wrong order."], "caution": "The crystal's structure or ground state is in some doubt; see the notes after the results.", "structure": {"cell": {"a": 6.79, "c": 3.461}, "sites": [["Ta", "3f", 0.4076, 0, 0], ["V", "3g", 0.7439, 0, 0.5], ["Ge", "1a", 0, 0, 0], ["Ge", "2d", "1/3", "2/3", 0.5]], "relaxed_in": "r²SCAN", "starting_structure": "a guess, made by putting other elements into another crystal's structure, and relaxing or resizing it with learned potentials"}, "values": {"unscreened_plasma_energy_of_free_electrons_eV": 1.78, "least_unscreened_plasma_energy_over_polarisations_eV": 1.72, "polarisation_of_plasmon_and_onset": "none, as they are those of the mean ε", "lowest_plasmon_eV": 20.53, "interband_onset_eV": null, "reflectance_percent": {"450 nm": 55, "550 nm": 58, "633 nm": 56, "650 nm": 57}, "permittivity_at_633_nm": {"ε1": 7.5, "ε2": 29}, "interband_ε2": {"0.5 eV": 46, "0.75 eV": 36, "1 eV": 30, "1.25 eV": 27, "1.5 eV": 32, "2 eV": 28, "3 eV": 16, "5 eV": 10}, "colour_CIELAB": {"L*": 80, "a*": -2, "b*": 2, "C*": 3}, "sunlight_absorbed_by_an_opaque_piece_percent": 44, "daylight_through_a_10_nm_film_percent": 15, "width_of_hyperbolic_range_eV": 0.0, "absorption_of_a_small_sphere_in_water_um2_per_um3": {"400 to 700 nm": 11, "700 to 1350 nm": 3.1}, "mean_interband_ε2_from_800_to_2500_nm": 32}, "ground_state": {"method": "r²SCAN", "program": "dft", "energy_above_hull_meV_per_atom": 43, "magnetic_order": "ferromagnetic"}, "notes_on_the_results": {"notes": ["The free electrons' plasma energy is 1.78 eV (1.7 across c and 1.9 along c). The mean ε₁ first rises through zero at 0.17 eV, but with an ε₂ of 92 that is too damped to count as a plasmon. The lowest zero that is sharp, or has little loss, is the plasmon at 20.53 eV.", "Up to 8 eV, the mean ε₂ of the transitions between bands has local peaks of 37 at 1.6 eV and 9.6 at 6.7 eV. It is already over 1 at 0.3 eV, the lowest energy that is looked at, so no onset is given. A clear window, in which it stays under 1 just above the plasmon, is looked for only where the plasmon lies under 5 eV.", "At 633 nm, depending on the polarisation, it reflects 57% across c and 54% along c, a contrast of 3 points.", "The absorption of a small sphere of it in water has no strong, clear peak between 0.5 and 5 eV, but rises to 49 μm² per μm³ by 5 eV. The sphere's plasmon needs ε₁ near −3.5 and a small ε₂.", "From 5.05 eV to 5.89 eV, ε₁ is negative for one polarisation and positive for another, and that is the widest of several such stretches. But to count as hyperbolic it has to be larger in size than ε₂ in both, and no such range is 0.05 eV wide. Within that stretch it comes nearest at 5.68 eV, where ε is 0.28 + 8.7i across c and −1.6 + 9.3i along c.", "The remaining notes are on the crystal's structure and ground state.", "The crystal lies 43 meV per atom above another structure of this formula, one built by analogy with a form of TaFeGe, in space group Pnma."]}, "run_times": {"this_property": ["r²SCAN single point with independent-particle optics (9 atoms, 896 k-points, 135 bands, k·p interpolation between the k-points, spin-polarised): 6.1 min on 4 vCPUs (Intel Xeon)."]}}